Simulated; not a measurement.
{"formula": "Pd12Cu6Ge", "space_group": "R-3", "property": "Bader charges", "method": {"name": "r²SCAN, with Bader's analysis of the density", "program": "our DFT code", "known_error": "In our tests on over 100 crystals, our DFT code's and VASP's mean charges of an element differed by 0.01 e in the median, and by about 0.3 e at most, in perchlorates, where our DFT code's match a calculation with all the electrons."}, "notes": ["A Bader charge is not an oxidation state: in a salt it's usually smaller, and in an alloy it also counts how the atoms share the space.", "Our own script averages the atoms' charges, and gives any maximum of the density on a bond between two like atoms of a non-metal or metalloid to those atoms.", "Electrons between the atoms, as in an electride, count as an atom's unless the density has a maximum there."], "values": {"mean_charges_e": {"Pd": -0.17, "Cu": 0.25, "Ge": 0.51}, "mean_basin_volumes_Å3": {"Pd": 15.2, "Cu": 11.4, "Ge": 13.1}}, "structure": {"cell": {"a": 11.736, "c": 6.639}, "sites": [["Pd", "18f", 0.015, 0.1416, 0.666], ["Pd", "18f", 0.0683, 0.5606, 0.6708], ["Cu", "18f", 0.0347, 0.2813, 0.3324], ["Ge", "3a", 0, 0, 0]], "relaxed_in": "r²SCAN", "starting_structure": "a calculated one from the Alexandria database"}, "ground_state": {"method": "r²SCAN", "program": "our DFT code", "energy_above_hull_meV_per_atom": 44, "magnetic_order": "none"}, "run_times": {"this_property": ["Our DFT code, r²SCAN single point with Bader charges (19 atoms, 392 k-points): 39 s on 16 vCPUs (Intel Xeon)."]}}